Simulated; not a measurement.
{"formula": "Ni6Au2NS", "space_group": "R-3m", "property": "relaxed structure and formation energy", "method": {"name": "r²SCAN", "program": "dft", "known_error": "On compounds other than oxides and halides in our tests, it missed measured formation enthalpies by 0.06 eV per atom and volumes by 1.6% on average. Its competing phases and elements may have used any of our builds. Put on one zero, their energies agreed within 0.13 meV per atom in nine of ten, but about one magnetic run in fifty ended in another state."}, "notes": ["A learned potential took the relaxation's first steps, and DFT finished it. No distortion of lower symmetry was looked for, except any that an order of spins or orbitals brings, so the crystal may be unstable against one.", "The values with spin–orbit coupling rest on a further run, with no atom moved. All the others leave it out.", "The hull is built from a list of measured and predicted phases of these elements, in the same method. Most of those were relaxed by a learned potential and then loosely by DFT, which in a few left the potential's cell as it was.", "In our tests the cohesive energies of 22 transition metals missed by 0.4 eV per atom on average, and a compound carries its elements' errors in proportion.", "The states at the Fermi level are averaged over about 0.1 eV.", "Our list of phases has no other structure of this formula, so none was compared."], "values": {"formation_energy_eV_per_atom": -0.056, "energy_above_hull_meV_per_atom": 74, "cohesive_energy_eV_per_atom": 4.31, "band_gap_eV": 0.0, "states_at_fermi_level_per_eV_per_atom": 0.71, "unenhanced_sommerfeld_coefficient_mJ_per_K2_per_mol_of_atoms": 1.68, "density_g_per_cm3": 10.76, "volume_Å3_per_atom": 12.23, "magnetic_order": "none", "formation_energy_with_spin_orbit_eV_per_atom": -0.057, "band_gap_with_spin_orbit_eV": 0.0, "states_at_fermi_level_with_spin_orbit_per_eV_per_atom": 0.73, "dimensions_of_bonding": 3, "is_polar": false, "nearest_neighbours_Å": {"Ni–N": 1.86, "Ni–S": 2.09, "Ni–Au": 2.74}, "neighbours": {"Ni": "1 N at 1.86 Å, 1 S at 2.09 Å (N–Ni–S 172°), 6 Ni (2 at 2.56, 2 at 2.70 and 2 at 2.74 Å) and 4 Au (2 at 2.74, 1 at 2.83 and 1 at 2.88 Å)", "Au": "12 Ni (6 at 2.74, 3 at 2.83 and 3 at 2.88 Å)", "N": "6 Ni at 1.86 Å [NNi₆ octahedron]", "S": "6 Ni at 2.09 Å [SNi₆ octahedron, angles 82 to 98°]"}, "shortest_distances_of_other_pairs_Å": {"Au–Au": 3.78}, "lowest_mixture_of_other_formulas": [{"formula": "Ni3AuN", "space_group": "Pm-3m", "share_of_atoms": 0.5, "formation_energy_eV_per_atom": -0.044, "structure_is_by_analogy": true}, {"formula": "Ni3S2", "space_group": "R32", "share_of_atoms": 0.25, "formation_energy_eV_per_atom": -0.432, "structure_is_from": "the Materials Project"}, {"formula": "Ni", "share_of_atoms": 0.15}, {"formula": "Au", "share_of_atoms": 0.1}], "energy_above_that_mixture_meV_per_atom": 74}, "structure": {"cell": {"a": 5.437, "c": 14.328}, "sites": [["Ni", "18h", 0.1654, 0.8346, 0.071], ["Au", "6c", 0, 0, 0.2402], ["N", "3a", 0, 0, 0], ["S", "3b", 0, 0, 0.5]], "relaxed_in": "r²SCAN", "before_relaxation": {"source": "a calculated one from the Alexandria database", "space_group": "R-3m", "cell": {"a": 5.474, "c": 14.486}, "sites": [["Ni", "18h", 0.1661, 0.8339, 0.0705], ["Au", "6c", 0, 0, 0.2383], ["N", "3a", 0, 0, 0], ["S", "3b", 0, 0, 0.5]]}}, "notes_on_the_results": {"notes": ["The formation energy is relative to ferromagnetic fcc Ni, fcc Au, N₂ molecules and orthorhombic S₈.", "No lower state came from starting with parallel or opposed spins."]}, "run_times": {"relaxation_and_ground_state": ["The learned potential PET-OMat, first guess at the structure, which DFT may not use (10 atoms): 10 s on 4 vCPUs (Intel Xeon).", "r²SCAN single point, 8 runs (10 atoms): from 7 s (320 k-points, light settings) to 20 s (320 k-points, spin-polarised, light settings) on 4 vCPUs, summing to 1.8 min.", "r²SCAN single point, 4 runs (spin-polarised, light settings): from 11 s (10 atoms, 320 k-points) to 15 s (20 atoms, 200 k-points) on 16 vCPUs (AMD EPYC), summing to 51 s.", "r²SCAN relaxation (10 atoms, 7×7×7 k-mesh, 8 steps): 11 s on 16 vCPUs (AMD EPYC).", "r²SCAN single point with band energies (10 atoms, 7×7×7 k-mesh, bands at 189 k-points): 10 s on 16 vCPUs (AMD EPYC).", "r²SCAN single point with density of states (10 atoms, 196 k-points, 1,568-point k-mesh for the density of states): 8 s on 16 vCPUs (AMD EPYC).", "r²SCAN+SOC single point with density of states (10 atoms, 196 k-points, 1,568-point k-mesh for the density of states): 23 s on 16 vCPUs (AMD EPYC).", "Together these used 35 vCPU-minutes."]}}